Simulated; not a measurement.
{"formula": "RbSrCl3", "space_group": "Pnma", "property": "band gap", "method": {"name": "HSE06, without phonons or spin–orbit coupling, but for the values that name the coupling", "program": "dft"}, "values": {"band_gap_eV": 6.79, "gap_type": "direct", "valence_top_at": "Γ", "conduction_bottom_at": "Γ", "least_direct_gap_eV": 6.79, "band_gap_with_spin_orbit_eV": 6.76}, "structure": {"cell": {"a": 7.98, "b": 10.88, "c": 7.514}, "sites": [["Rb", "4c", 0.0733, 0.25, 0.4746], ["Sr", "4a", 0, 0, 0], ["Cl", "4c", 0.4646, 0.25, 0.6088], ["Cl", "8d", 0.1981, 0.5558, 0.6918]], "relaxed_in": "r²SCAN+rVV10", "starting_structure": "a calculated one from the Materials Cloud three-dimensional crystals database, as copied in the data set Massive Atomic Diversity"}, "ground_state": {"method": "r²SCAN+rVV10", "program": "dft", "energy_above_hull_meV_per_atom": 33, "band_gap_eV": 6.05, "magnetic_order": "none"}, "notes_on_the_results": {"notes": ["The gap with spin–orbit coupling is HSE06's, less the 0.03 eV that the coupling takes from the gap in r²SCAN on this structure."], "on_the_method": {"known_error": "In our tests on 19 halides to which it gave over 6 eV, HSE06 was 2 eV narrower than the measured gap on average."}}, "run_times": {"this_property": ["HSE06 single point with band energies (20 atoms, 8 k-points, bands at 6 k-points): 36 s on 16 vCPUs (AMD EPYC).", "r²SCAN single point (20 atoms, 3×3×3 k-mesh): 15 s on 4 vCPUs (AMD EPYC).", "r²SCAN single point (20 atoms, 72 k-points): 7 s on 16 vCPUs (AMD EPYC).", "r²SCAN single point with band energies (20 atoms, 3×3×3 k-mesh, bands at 54 k-points): 14 s on 16 vCPUs (AMD EPYC).", "r²SCAN single point with band energies (20 atoms, 3×3×3 k-mesh, bands at 9 k-points): 17 s on 4 vCPUs (AMD EPYC).", "r²SCAN+SOC single point with band energies (20 atoms, 3×3×3 k-mesh, with a search for the band edges over many further k-points): 35 s on 16 vCPUs (AMD EPYC).", "Together these used 27 vCPU-minutes.", "Of these, the runs added for a study of the band edges with spin–orbit coupling (methods run: r²SCAN, r²SCAN+SOC) used 17 vCPU-minutes.", "A calculation may also rest on runs that weren't added for it."]}}